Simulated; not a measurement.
{"material": "Zn on AlAs(001)", "family": "semiconductors under one contact", "design": {"semiconductor": "AlAs", "face": "(001)", "contact": "Zn"}, "name": "Zn on AlAs(001)", "semiconductor": "AlAs", "semiconductor_face": "(001)", "contact": "Zn", "contact_structure": "hcp", "contact_space_group": "P6_3/mmc", "spin": "none, so any magnetic order is left out", "terminating_element": null, "segregated_element": null, "method": "Periodic cells of alternating semiconductor and contact, each with two interfaces and its own orientation of the contact, which takes the strain. The learned potential PET-MAD chose each cell's endings and arrangement. Our DFT code then relaxed all but the semiconductor's middle in r²SCAN (PAW, 480 eV). A barrier joins r²SCAN's Fermi level to the bulk's HSE06 band edges through the electrostatic potential in that middle, with spin–orbit coupling in the valence edge. It and the interface energy are means of the cell's two interfaces. The interface energy is against the bulk semiconductor and the strained contact, whose strain energy is the learned potential's, at the chemical potentials given, which are in the middle of any range that is left free, and against the pure element for any added atoms. That with no reservoir has each cell at the potentials that favour it least, of those that the two crystals allow. A relaxation has settled once its forces are under 0.12 eV/Å and the next step promises under 0.03 eV, or once they are under 0.35 eV/Å and two steps have gained under 0.03 eV.", "check_against_measurements": {"summary": "The calculated electron barriers were compared with 84 published values, for cleanly laid metals and a few silicides on 16 semiconductors, and their difference between two semiconductors under one contact was 0.42 eV off (root mean square), or 0.38 eV without two partly finished cases. Diamond, SiC, GaN and ZnO were then set aside, as their barriers had been 0.6 to 1.2 eV off in separate checks of changing the contact, and on the other eleven it was 0.30 eV off, against 0.58 eV for predicting none, with barriers that were 0.16 eV too low on average, and nearly 0.4 eV on ZnS, ZnTe and CdTe. The difference between two contacts on one III–V crystal was worse than predicting none, and so was that between two nitrides or other such compounds on Si or Ge. On Ge, counting a later comparison, six of the seven contacts that were calculated under 0.35 eV measure 0.49 to 0.60. The ordered alloys, InAs, GaSb, AlSb, AlP, BP, BAs, BeTe, CdSe, the polar faces of CdS, compound contacts on any of these but Si and Ge, hole barriers, interface energies and the effect of changing the face are unchecked.", "properties": {"electron barrier": {"bar": "missed, with an error in a change of 0.42 eV, against a bar of 0.40 and 1.50 for predicting no change, once two partly finished cases are counted", "least_change_taken_as_resolved": "0.45 eV"}}, "failed": {"a barrier's change between two contacts on one III–V crystal": "an error in a change of 0.22 eV, against a bar of 0.40 and 0.17 for predicting no change", "a barrier's change between two nitrides or other such compounds on Si or Ge": "an error in a change of 0.36 eV, against a bar of 0.40 and 0.26 for predicting no change"}}, "notes": ["arsenic's chemical potential is against its layers as r²SCAN relaxed them, which lie much further apart than in grey arsenic", "every interface is clean and at 0 K; the search lets the outer 3 to 4 Å of each crystal mix, which for a reactive metal can take up most or all of the contact, as that may be only 11 Å thick", "the search is short and can miss the lowest arrangement, and the barriers have no image lowering or band bending", "the k-mesh is shifted to leave out the zone's centre, so states at a band's very edge aren't sampled; a negative barrier means that the Fermi level lies in the band, and its size is rough", "VASP supplied the band edges' small steps from the k-mesh to the true extrema, and the spin–orbit shift"], "caution": "Some of these results are doubtful; see the notes after them.", "electron_barrier_eV": 1.02, "hole_barrier_eV": 0.98, "hse06_band_gap_eV": 1.99, "interface_energy_J_per_m2": 0.62, "interface_energy_with_no_reservoir_J_per_m2": 0.93, "values_are": "means over the cells", "cells_without_a_result": 0, "barrier_standard_error_eV": 0.07, "barrier_standard_error_is": "from the 0.14 eV by which such a contact's cells usually scatter", "chemical_potentials_against_the_elements_eV": {"Al": -0.63, "As": -0.63, "Zn": 0.0}, "cells": [{"contact_face": "(0001)", "contact_strains_percent": [0.5, -5.4], "area_angstrom2": 96.7, "formula": "Al48As54Zn82", "electron_barrier_eV": 1.11, "hole_barrier_eV": 0.89, "interface_energy_J_per_m2": 0.57, "k_mesh": [4, 4, 1], "largest_force_eV_per_angstrom": 0.058, "relaxation_settled": true, "thickest_mixed_layer_angstrom": 0.0, "contact_atoms": 82, "contact_atoms_over_3.6_angstrom_from_the_semiconductors": 66, "structure_from_the_learned_potential": {"lattice_angstrom": [[4.014, 8.028, 0.0], [-8.028, 8.028, 0.0], [1.153, 2.677, 37.866]], "species": ["Zn", "Zn", "Zn", "Zn", "Zn", "Zn", "Zn", "Zn", "Zn", "Zn", "Zn", "Zn", "Zn", "Zn", "Zn", "Zn", "Zn", "Zn", "Zn", "Zn", "Zn", "Zn", "Zn", "Zn", "As", "As", "As", "As", "As", "As", "Al", "Al", "Al", "Al", "Al", "Al", "As", "As", "As", "As", "As", "As", "Al", "Al", "Al", "Al", "Al", "Al", "As", "As", "As", "As", "As", "As", "Al", "Al", "Al", "Al", "Al", "Al", "As", "As", "As", "As", "As", "As", "Al", "Al", "Al", "Al", "Al", "Al", "As", "As", "As", "As", "As", "As", "Al", "Al", "Al", "Al", "Al", "Al", "As", "As", "As", "As", "As", "As", "Al", "Al", "Al", "Al", "Al", "Al", "As", "As", "As", "As", "As", "As", "Al", "Al", "Al", "Al", "Al", "Al", "As", "As", "As", "As", "As", "As", "Al", "Al", "Al", "Al", "Al", "Al", "As", "As", "As", "As", "As", "As", "Zn", "Zn", "Zn", "Zn", "Zn", "Zn", "Zn", "Zn", "Zn", "Zn", "Zn", "Zn", "Zn", "Zn", "Zn", "Zn", "Zn", "Zn", "Zn", "Zn", "Zn", "Zn", "Zn", "Zn", "Zn", "Zn", "Zn", "Zn", "Zn", "Zn", "Zn", "Zn", "Zn", "Zn", "Zn", "Zn", "Zn", "Zn", "Zn", "Zn", "Zn", "Zn", "Zn", "Zn", "Zn", "Zn", "Zn", "Zn", "Zn", "Zn", "Zn", "Zn", "Zn", "Zn", "Zn", "Zn", "Zn", "Zn"], "cartesian_positions_angstrom": [[0.786, 10.035, -15.834], [-4.159, 4.447, -15.145], [-0.555, 1.652, -15.19], [-0.864, 8.264, -14.982], [-3.597, 15.315, -15.403], [-4.417, 11.126, -15.069], [-3.368, 8.782, -15.084], [-5.028, 6.859, -15.001], [1.081, 3.598, -15.058], [-5.3, 13.524, -14.71], [-2.441, 6.324, -15.425], [-1.648, 4.011, -14.736], [-2.657, 12.967, -14.846], [-1.718, 10.6, -14.427], [-6.02, 9.202, -14.625], [0.05, 5.925, -14.336], [1.744, 7.825, -14.674], [-2.217, 2.015, -13.21], [-0.052, 12.029, -12.681], [4.029, 8.057, -12.88], [-4.166, 8.04, -12.731], [-3.914, 12.055, -12.655], [0.112, 7.969, -12.591], [-0.168, 3.984, -12.605], [-4.035, 10.03, -11.404], [-4.029, 6.03, -11.435], [-4.014, 14.118, -11.461], [0.024, 10.015, -11.297], [0.002, 1.958, -11.364], [-0.013, 5.985, -11.294], [-2.063, 6.023, -9.958], [-2.015, 14.068, -10.007], [-2.079, 10.028, -9.93], [2.052, 6.017, -9.968], [-5.998, 10.035, -9.934], [-1.967, 1.99, -9.862], [-2.007, 12.063, -8.559], [-2.016, 8.02, -8.524], [-6.021, 8.018, -8.537], [-6.008, 12.049, -8.533], [-2.013, 4.029, -8.513], [2.016, 7.995, -8.503], [-0.001, 8.023, -7.101], [-4.004, 12.04, -7.107], [-4.025, 8.026, -7.097], [0.008, 4.027, -7.105], [-0.012, 12.043, -7.104], [-8.014, 8.022, -7.093], [0.001, 2.011, -5.687], [-0.001, 6.024, -5.677], [-0.004, 10.034, -5.685], [-4.016, 6.017, -5.68], [-4.013, 10.036, -5.683], [-4.01, 14.042, -5.68], [-2.007, 14.048, -4.257], [-6.021, 10.034, -4.257], [2.007, 6.021, -4.257], [-2.007, 2.007, -4.257], [-2.007, 6.021, -4.257], [-2.007, 10.034, -4.257], [-6.021, 8.028, -2.838], [2.007, 4.014, -2.838], [2.007, 8.028, -2.838], [-2.007, 4.014, -2.838], [-2.007, 8.028, -2.838], [-2.007, 12.041, -2.838], [-4.014, 4.014, -1.419], [-4.014, 8.028, -1.419], [-4.014, 12.041, -1.419], [0.0, 0.0, -1.419], [0.0, 4.014, -1.419], [0.0, 8.028, -1.419], [-4.014, 6.021, 0.0], [-4.014, 10.034, 0.0], [-4.014, 14.048, 0.0], [0.0, 2.007, 0.0], [0.0, 6.021, 0.0], [0.0, 10.034, 0.0], [2.007, 10.034, 1.419], [-2.007, 6.021, 1.419], [-2.007, 10.034, 1.419], [-6.021, 6.021, 1.419], [-6.021, 10.034, 1.419], [2.007, 6.021, 1.419], [-2.007, 4.014, 2.838], [-2.007, 8.028, 2.838], [-2.007, 12.041, 2.838], [-6.021, 8.028, 2.838], [2.007, 4.014, 2.838], [2.007, 8.028, 2.838], [0.0, 0.0, 4.257], [0.0, 4.014, 4.257], [0.0, 8.028, 4.257], [-4.014, 4.014, 4.257], [-4.014, 8.028, 4.257], [-4.014, 12.041, 4.257], [0.004, 2.006, 5.684], [-0.003, 6.018, 5.677], [-0.004, 10.038, 5.679], [-4.021, 6.02, 5.68], [-4.012, 10.036, 5.684], [-4.01, 14.046, 5.684], [-2.009, 2.014, 7.087], [2.004, 6.006, 7.089], [-2.013, 6.03, 7.089], [-6.016, 10.029, 7.106], [-2.006, 10.051, 7.106], [-2.005, 14.042, 7.112], [-2.036, 4.024, 8.514], [-6.009, 12.036, 8.535], [2.0, 8.023, 8.502], [-2.01, 8.033, 8.519], [-5.983, 8.023, 8.542], [-2.024, 12.043, 8.557], [-0.017, 4.037, 9.883], [-0.004, 8.102, 9.916], [-4.012, 15.976, 9.888], [-3.975, 8.05, 9.992], [-0.01, 12.066, 9.967], [-4.026, 12.032, 10.001], [-0.075, 1.944, 11.32], [-0.016, 6.083, 11.38], [-3.949, 6.034, 11.41], [-4.05, 10.031, 11.441], [0.014, 10.068, 11.39], [-4.056, 14.056, 11.404], [-1.998, 5.73, 12.812], [-6.082, 9.827, 12.709], [-6.019, 6.172, 12.604], [-1.995, 9.974, 12.657], [1.957, 9.755, 12.764], [2.009, 6.097, 12.812], [0.248, 3.968, 12.74], [2.482, 8.125, 14.663], [1.996, 3.882, 14.476], [-6.973, 7.741, 14.546], [-0.107, 8.57, 14.723], [-0.959, 4.391, 14.828], [-3.45, 4.826, 14.931], [-2.698, 9.055, 14.913], [-4.331, 7.212, 14.425], [-3.641, 11.456, 15.49], [0.138, 2.049, 15.161], [0.85, 6.238, 15.356], [-1.066, 10.966, 14.988], [-1.955, 13.384, 15.125], [-1.782, 6.744, 15.491], [1.492, 10.45, 15.472], [-4.517, 13.825, 15.01], [-5.267, 9.515, 15.136], [-1.348, 8.785, 17.265], [-2.284, 11.165, 18.039], [-3.255, 13.544, 17.466], [-4.922, 11.659, 18.118], [2.25, 6.02, 17.562], [1.321, 8.354, 17.242], [0.299, 10.685, 18.021], [-4.718, 5.076, 17.476], [-5.668, 7.446, 17.124], [3.892, 7.864, 18.22], [-1.085, 2.239, 17.786], [-2.088, 4.644, 17.252], [-3.095, 6.965, 17.982], [-3.958, 9.334, 17.363], [1.441, 1.75, 17.546], [0.621, 4.134, 17.011], [-0.329, 6.467, 18.102], [-0.996, 10.814, 20.487], [-1.946, 13.209, 20.542], [-6.923, 7.558, 20.654], [-4.549, 13.73, 19.92], [2.474, 8.03, 20.695], [1.628, 10.485, 20.557], [-3.452, 4.79, 19.747], [-4.36, 7.124, 20.401], [-5.306, 9.441, 19.897], [0.107, 1.875, 20.171], [-0.708, 4.28, 19.533], [-1.703, 6.716, 20.485], [-2.698, 9.0, 19.754], [-3.65, 11.306, 20.585], [1.814, 3.774, 20.435], [0.82, 6.125, 20.579], [0.057, 8.534, 19.765]]}, "structure_relaxed_in_r2scan": {"lattice_angstrom": [[4.014, 8.028, 0.0], [-8.028, 8.028, 0.0], [1.222, 2.642, 38.059]], "species": ["Zn", "Zn", "Zn", "Zn", "Zn", "Zn", "Zn", "Zn", "Zn", "Zn", "Zn", "Zn", "Zn", "Zn", "Zn", "Zn", "Zn", "Zn", "Zn", "Zn", "Zn", "Zn", "Zn", "Zn", "As", "As", "As", "As", "As", "As", "Al", "Al", "Al", "Al", "Al", "Al", "As", "As", "As", "As", "As", "As", "Al", "Al", "Al", "Al", "Al", "Al", "As", "As", "As", "As", "As", "As", "Al", "Al", "Al", "Al", "Al", "Al", "As", "As", "As", "As", "As", "As", "Al", "Al", "Al", "Al", "Al", "Al", "As", "As", "As", "As", "As", "As", "Al", "Al", "Al", "Al", "Al", "Al", "As", "As", "As", "As", "As", "As", "Al", "Al", "Al", "Al", "Al", "Al", "As", "As", "As", "As", "As", "As", "Al", "Al", "Al", "Al", "Al", "Al", "As", "As", "As", "As", "As", "As", "Al", "Al", "Al", "Al", "Al", "Al", "As", "As", "As", "As", "As", "As", "Zn", "Zn", "Zn", "Zn", "Zn", "Zn", "Zn", "Zn", "Zn", "Zn", "Zn", "Zn", "Zn", "Zn", "Zn", "Zn", "Zn", "Zn", "Zn", "Zn", "Zn", "Zn", "Zn", "Zn", "Zn", "Zn", "Zn", "Zn", "Zn", "Zn", "Zn", "Zn", "Zn", "Zn", "Zn", "Zn", "Zn", "Zn", "Zn", "Zn", "Zn", "Zn", "Zn", "Zn", "Zn", "Zn", "Zn", "Zn", "Zn", "Zn", "Zn", "Zn", "Zn", "Zn", "Zn", "Zn", "Zn", "Zn"], "cartesian_positions_angstrom": [[0.752, 10.08, -15.8], [-4.213, 4.456, -15.169], [-0.555, 1.675, -15.265], [-0.875, 8.271, -14.979], [-3.613, 15.339, -15.342], [-4.447, 11.119, -15.075], [-3.391, 8.822, -15.064], [-5.068, 6.885, -14.987], [1.038, 3.637, -15.016], [-5.343, 13.53, -14.748], [-2.497, 6.361, -15.165], [-1.685, 3.998, -14.686], [-2.71, 12.98, -14.9], [-1.743, 10.628, -14.382], [-6.051, 9.208, -14.562], [0.038, 5.95, -14.226], [1.782, 7.867, -14.627], [-2.084, 2.007, -13.117], [0.095, 11.989, -12.694], [3.969, 8.094, -12.83], [-4.275, 8.044, -12.703], [-3.905, 12.075, -12.687], [0.164, 8.011, -12.569], [-0.277, 3.978, -12.544], [-4.018, 10.051, -11.402], [-4.026, 6.011, -11.444], [-4.007, 14.122, -11.447], [0.032, 10.023, -11.262], [0.001, 1.965, -11.29], [-0.011, 6.003, -11.288], [-2.071, 6.039, -9.961], [-2.006, 14.057, -10.007], [-2.08, 10.026, -9.918], [2.062, 6.008, -9.967], [-5.959, 10.049, -9.914], [-1.976, 1.99, -9.816], [-2.009, 12.062, -8.547], [-2.019, 8.022, -8.514], [-6.007, 8.016, -8.538], [-6.006, 12.054, -8.513], [-2.016, 4.046, -8.499], [2.014, 7.981, -8.482], [-0.005, 8.015, -7.092], [-4.0, 12.045, -7.097], [-4.023, 8.026, -7.089], [0.004, 4.03, -7.098], [-0.014, 12.042, -7.097], [-8.006, 8.024, -7.094], [0.001, 2.013, -5.686], [-0.001, 6.02, -5.667], [-0.002, 10.029, -5.683], [-4.017, 6.016, -5.674], [-4.013, 10.038, -5.678], [-4.008, 14.048, -5.674], [-2.007, 14.048, -4.257], [-6.021, 10.034, -4.257], [2.007, 6.021, -4.257], [-2.007, 2.007, -4.257], [-2.007, 6.021, -4.257], [-2.007, 10.034, -4.257], [-6.021, 8.028, -2.838], [2.007, 4.014, -2.838], [2.007, 8.028, -2.838], [-2.007, 4.014, -2.838], [-2.007, 8.028, -2.838], [-2.007, 12.041, -2.838], [-4.014, 4.014, -1.419], [-4.014, 8.028, -1.419], [-4.014, 12.041, -1.419], [0.0, 0.0, -1.419], [0.0, 4.014, -1.419], [0.0, 8.028, -1.419], [-4.014, 6.021, 0.0], [-4.014, 10.034, 0.0], [-4.014, 14.048, 0.0], [0.0, 2.007, 0.0], [0.0, 6.021, 0.0], [0.0, 10.034, 0.0], [2.007, 10.034, 1.419], [-2.007, 6.021, 1.419], [-2.007, 10.034, 1.419], [-6.021, 6.021, 1.419], [-6.021, 10.034, 1.419], [2.007, 6.021, 1.419], [-2.007, 4.014, 2.838], [-2.007, 8.028, 2.838], [-2.007, 12.041, 2.838], [-6.021, 8.028, 2.838], [2.007, 4.014, 2.838], [2.007, 8.028, 2.838], [0.0, 0.0, 4.257], [0.0, 4.014, 4.257], [0.0, 8.028, 4.257], [-4.014, 4.014, 4.257], [-4.014, 8.028, 4.257], [-4.014, 12.041, 4.257], [-0.003, 2.005, 5.682], [-0.009, 6.019, 5.676], [-0.007, 10.038, 5.674], [-4.033, 6.02, 5.676], [-4.016, 10.036, 5.682], [-4.019, 14.048, 5.681], [-2.017, 2.012, 7.09], [1.997, 6.008, 7.092], [-2.025, 6.025, 7.084], [-6.023, 10.027, 7.104], [-2.009, 10.047, 7.102], [-2.018, 14.045, 7.111], [-2.052, 4.024, 8.508], [-6.018, 12.034, 8.522], [1.993, 8.025, 8.503], [-2.022, 8.028, 8.503], [-5.989, 8.023, 8.535], [-2.033, 12.043, 8.542], [-0.03, 4.033, 9.871], [-0.024, 8.09, 9.904], [-4.014, 15.984, 9.887], [-3.981, 8.05, 9.984], [-0.03, 12.058, 9.961], [-4.033, 12.018, 9.986], [-0.104, 1.966, 11.313], [-0.004, 6.058, 11.368], [-3.92, 6.031, 11.407], [-4.087, 10.027, 11.431], [-0.042, 10.052, 11.365], [-4.049, 14.05, 11.373], [-1.963, 5.632, 12.809], [-6.114, 9.821, 12.737], [-6.01, 6.276, 12.544], [-2.035, 9.894, 12.658], [1.905, 9.622, 12.675], [2.034, 6.044, 12.806], [0.31, 3.956, 12.772], [2.519, 8.134, 14.617], [2.029, 3.894, 14.518], [-6.918, 7.762, 14.426], [-0.064, 8.536, 14.782], [-0.881, 4.388, 14.906], [-3.394, 4.797, 14.939], [-2.659, 9.026, 14.937], [-4.253, 7.172, 14.35], [-3.592, 11.451, 15.449], [0.184, 2.026, 15.229], [0.917, 6.212, 15.416], [-1.029, 10.943, 14.992], [-1.913, 13.421, 15.136], [-1.75, 6.724, 15.491], [1.549, 10.435, 15.402], [-4.481, 13.869, 15.055], [-5.236, 9.492, 15.154], [-1.317, 8.759, 17.293], [-2.27, 11.136, 18.182], [-3.231, 13.484, 17.491], [-4.897, 11.61, 18.245], [2.271, 5.98, 17.697], [1.378, 8.327, 17.253], [0.332, 10.651, 18.105], [-4.682, 5.027, 17.576], [-5.662, 7.415, 17.031], [3.954, 7.812, 18.386], [-1.043, 2.207, 17.885], [-2.053, 4.592, 17.311], [-3.047, 6.937, 18.055], [-3.924, 9.31, 17.378], [1.48, 1.703, 17.645], [0.68, 4.096, 17.095], [-0.327, 6.426, 18.202], [-0.963, 10.756, 20.662], [-1.922, 13.18, 20.57], [-6.88, 7.537, 20.815], [-4.484, 13.682, 20.021], [2.507, 7.99, 20.815], [1.655, 10.485, 20.754], [-3.379, 4.776, 19.862], [-4.298, 7.116, 20.533], [-5.268, 9.417, 19.953], [0.129, 1.857, 20.322], [-0.716, 4.257, 19.66], [-1.66, 6.735, 20.666], [-2.652, 8.989, 19.762], [-3.616, 11.246, 20.773], [1.839, 3.751, 20.53], [0.85, 6.101, 20.723], [0.099, 8.517, 19.844]]}}, {"contact_face": "(0001)", "contact_strains_percent": [5.8, 1.8], "area_angstrom2": 96.7, "formula": "Al48As54Zn89", "electron_barrier_eV": 1.08, "hole_barrier_eV": 0.92, "interface_energy_J_per_m2": 0.64, "k_mesh": [4, 2, 1], "largest_force_eV_per_angstrom": 0.045, "relaxation_settled": true, "thickest_mixed_layer_angstrom": 0.0, "contact_atoms": 89, "contact_atoms_over_3.6_angstrom_from_the_semiconductors": 72, "structure_from_the_learned_potential": {"lattice_angstrom": [[-8.028, 0.0, 0.0], [-4.014, -12.041, 0.0], [-2.948, 1.818, 38.645]], "species": ["Zn", "Zn", "Zn", "Zn", "Zn", "Zn", "Zn", "Zn", "Zn", "Zn", "Zn", "Zn", "Zn", "Zn", "Zn", "Zn", "Zn", "Zn", "Zn", "Zn", "Zn", "Zn", "As", "As", "As", "As", "As", "As", "Al", "Al", "Al", "Al", "Al", "Al", "As", "As", "As", "As", "As", "As", "Al", "Al", "Al", "Al", "Al", "Al", "As", "As", "As", "As", "As", "As", "Al", "Al", "Al", "Al", "Al", "Al", "As", "As", "As", "As", "As", "As", "Al", "Al", "Al", "Al", "Al", "Al", "As", "As", "As", "As", "As", "As", "Al", "Al", "Al", "Al", "Al", "Al", "As", "As", "As", "As", "As", "As", "Al", "Al", "Al", "Al", "Al", "Al", "As", "As", "As", "As", "As", "As", "Al", "Al", "Al", "Al", "Al", "Al", "As", "As", "As", "As", "As", "As", "Al", "Al", "Al", "Al", "Al", "Al", "As", "As", "As", "As", "As", "As", "Zn", "Zn", "Zn", "Zn", "Zn", "Zn", "Zn", "Zn", "Zn", "Zn", "Zn", "Zn", "Zn", "Zn", "Zn", "Zn", "Zn", "Zn", "Zn", "Zn", "Zn", "Zn", "Zn", "Zn", "Zn", "Zn", "Zn", "Zn", "Zn", "Zn", "Zn", "Zn", "Zn", "Zn", "Zn", "Zn", "Zn", "Zn", "Zn", "Zn", "Zn", "Zn", "Zn", "Zn", "Zn", "Zn", "Zn", "Zn", "Zn", "Zn", "Zn", "Zn", "Zn", "Zn", "Zn", "Zn", "Zn", "Zn", "Zn", "Zn", "Zn", "Zn", "Zn", "Zn", "Zn", "Zn", "Zn"], "cartesian_positions_angstrom": [[-4.702, -7.542, -14.994], [-0.676, -0.256, -14.969], [-8.697, -5.249, -14.983], [-7.31, -7.538, -14.968], [-3.314, -0.243, -14.958], [-3.315, -5.246, -14.964], [-4.679, -2.834, -14.954], [-7.327, -2.826, -14.942], [-5.999, -9.87, -14.891], [-1.986, -2.95, -14.876], [-3.353, -9.891, -14.731], [-8.654, -9.886, -14.731], [-6.007, -0.389, -14.728], [-6.009, -5.186, -14.829], [-10.021, -7.576, -14.682], [-1.995, -1.233, -12.944], [-7.993, -4.049, -12.767], [-4.069, -4.046, -12.758], [-8.204, -8.087, -12.644], [-3.855, -8.088, -12.657], [-8.526, -11.995, -12.683], [-11.527, -11.997, -12.686], [-8.04, -6.028, -11.414], [-4.003, -6.032, -11.418], [-4.014, -2.023, -11.406], [-8.023, -2.027, -11.405], [-3.966, -10.072, -11.337], [-8.068, -10.071, -11.331], [-6.021, -6.037, -10.004], [-6.016, -10.056, -9.976], [-10.036, -6.014, -9.976], [-6.018, -1.981, -9.907], [-2.005, -2.021, -9.901], [-10.032, -10.001, -9.884], [-6.02, -4.028, -8.556], [-6.02, -8.034, -8.56], [-2.006, -0.0, -8.523], [-2.007, -4.032, -8.52], [-10.035, -7.99, -8.505], [-10.034, -12.03, -8.495], [-4.025, -8.021, -7.11], [-8.016, -8.021, -7.112], [-4.02, -4.017, -7.104], [-8.021, -4.018, -7.105], [-4.006, -0.002, -7.085], [-0.007, -0.003, -7.084], [-8.021, -6.022, -5.68], [-8.028, -2.014, -5.678], [-4.02, -6.021, -5.679], [-4.014, -2.013, -5.678], [-8.025, -10.028, -5.68], [-4.016, -10.028, -5.68], [-6.021, -10.034, -4.257], [-6.021, -6.021, -4.257], [-10.034, -10.034, -4.257], [-2.007, -6.021, -4.257], [-2.007, -2.007, -4.257], [-6.021, -2.007, -4.257], [-6.021, -8.028, -2.838], [-6.021, -4.014, -2.838], [-10.034, -8.028, -2.838], [-2.007, -4.014, -2.838], [-2.007, 0.0, -2.838], [-6.021, 0.0, -2.838], [-4.014, -12.041, -1.419], [-4.014, -8.028, -1.419], [-8.028, -12.041, -1.419], [-8.028, -8.028, -1.419], [-8.028, -4.014, -1.419], [-4.014, -4.014, -1.419], [-4.014, -10.034, 0.0], [-4.014, -6.021, 0.0], [-8.028, -10.034, 0.0], [-8.028, -6.021, 0.0], [-8.028, -2.007, 0.0], [-4.014, -2.007, 0.0], [-6.021, -2.007, 1.419], [-10.034, -10.034, 1.419], [-2.007, -2.007, 1.419], [-6.021, -10.034, 1.419], [-6.021, -6.021, 1.419], [-2.007, -6.021, 1.419], [-10.034, -12.041, 2.838], [-10.034, -8.028, 2.838], [-6.021, -12.041, 2.838], [-6.021, -8.028, 2.838], [-6.021, -4.014, 2.838], [-2.007, -4.014, 2.838], [-4.014, -4.014, 4.257], [-8.028, -12.041, 4.257], [-8.028, -4.014, 4.257], [-4.014, -12.041, 4.257], [-4.014, -8.028, 4.257], [-8.028, -8.028, 4.257], [-4.015, -2.006, 5.687], [-8.034, -10.039, 5.681], [-8.03, -2.01, 5.68], [-4.012, -10.037, 5.67], [-4.005, -6.019, 5.68], [-8.028, -6.018, 5.68], [-6.017, -10.042, 7.082], [-6.016, -6.013, 7.09], [-10.042, -10.036, 7.101], [-2.006, -2.009, 7.106], [-10.03, -6.021, 7.11], [-6.025, -2.005, 7.104], [-5.998, -8.034, 8.49], [-1.996, 0.006, 8.526], [-10.042, -8.038, 8.532], [-6.071, 0.001, 8.535], [-1.982, -4.011, 8.543], [-6.011, -4.012, 8.533], [-8.046, -12.029, 9.872], [-7.998, -8.004, 9.885], [-4.028, -8.027, 9.954], [-3.999, -4.067, 9.935], [-8.002, -4.015, 9.972], [-0.028, 0.001, 10.009], [-8.061, -10.029, 11.364], [-4.037, -1.992, 11.353], [-4.065, -10.008, 11.406], [-7.978, -6.054, 11.353], [-3.989, -6.035, 11.401], [-8.049, -2.026, 11.417], [-9.972, -6.227, 12.654], [-10.09, -9.644, 12.682], [-6.001, -6.114, 12.692], [-6.05, -9.804, 12.75], [-2.022, -2.235, 12.742], [-6.054, -1.949, 12.752], [-7.814, -12.06, 13.014], [-8.997, -8.088, 14.681], [-6.249, -8.035, 14.699], [-3.571, -8.174, 14.814], [-3.576, -3.445, 14.739], [-8.95, -3.377, 14.84], [-7.652, -0.882, 14.819], [-2.231, -0.853, 14.934], [-7.653, -5.68, 14.736], [-4.868, -10.537, 14.973], [-4.908, -5.752, 14.964], [-6.277, -3.437, 14.871], [-7.574, -10.346, 14.96], [-5.062, -1.015, 15.002], [-2.258, -5.763, 15.077], [-10.272, -10.594, 15.044], [-3.598, -0.163, 17.137], [-6.28, -0.163, 17.191], [-4.934, -2.592, 17.117], [-0.944, -0.157, 17.18], [-7.616, -2.548, 17.062], [-6.28, -4.963, 17.142], [-2.261, -2.57, 17.13], [-8.944, -4.958, 17.144], [-7.61, -7.383, 16.963], [-3.604, -4.985, 17.143], [-10.275, -7.447, 17.141], [-8.938, -9.779, 17.166], [-4.963, -7.414, 17.118], [-3.591, -9.797, 17.186], [-6.264, -9.766, 17.203], [-7.61, -10.594, 19.349], [-10.296, -10.593, 19.378], [-4.934, -0.94, 19.358], [-4.942, -10.585, 19.369], [-7.615, -0.952, 19.333], [-6.281, -3.355, 19.309], [-2.264, -0.942, 19.367], [-8.945, -3.356, 19.293], [-7.605, -5.794, 19.249], [-3.599, -3.358, 19.278], [-2.27, -5.786, 19.314], [-8.932, -8.167, 19.292], [-4.944, -5.773, 19.33], [-3.612, -8.162, 19.322], [-6.264, -8.157, 19.341], [-3.6, -0.175, 21.561], [-6.268, -0.18, 21.577], [-4.934, -2.586, 21.467], [-0.918, -0.149, 21.576], [-7.631, -2.616, 21.449], [-6.263, -5.023, 21.51], [-2.243, -2.622, 21.457], [-8.947, -5.024, 21.446], [-7.602, -7.399, 21.464], [-3.615, -5.026, 21.507], [-10.304, -7.409, 21.498], [-8.952, -9.773, 21.506], [-4.936, -7.385, 21.608], [-3.633, -9.764, 21.544], [-6.249, -9.765, 21.553]]}, "structure_relaxed_in_r2scan": {"lattice_angstrom": [[-8.028, 0.0, 0.0], [-4.014, -12.041, 0.0], [-2.971, 1.793, 38.646]], "species": ["Zn", "Zn", "Zn", "Zn", "Zn", "Zn", "Zn", "Zn", "Zn", "Zn", "Zn", "Zn", "Zn", "Zn", "Zn", "Zn", "Zn", "Zn", "Zn", "Zn", "Zn", "Zn", "As", "As", "As", "As", "As", "As", "Al", "Al", "Al", "Al", "Al", "Al", "As", "As", "As", "As", "As", "As", "Al", "Al", "Al", "Al", "Al", "Al", "As", "As", "As", "As", "As", "As", "Al", "Al", "Al", "Al", "Al", "Al", "As", "As", "As", "As", "As", "As", "Al", "Al", "Al", "Al", "Al", "Al", "As", "As", "As", "As", "As", "As", "Al", "Al", "Al", "Al", "Al", "Al", "As", "As", "As", "As", "As", "As", "Al", "Al", "Al", "Al", "Al", "Al", "As", "As", "As", "As", "As", "As", "Al", "Al", "Al", "Al", "Al", "Al", "As", "As", "As", "As", "As", "As", "Al", "Al", "Al", "Al", "Al", "Al", "As", "As", "As", "As", "As", "As", "Zn", "Zn", "Zn", "Zn", "Zn", "Zn", "Zn", "Zn", "Zn", "Zn", "Zn", "Zn", "Zn", "Zn", "Zn", "Zn", "Zn", "Zn", "Zn", "Zn", "Zn", "Zn", "Zn", "Zn", "Zn", "Zn", "Zn", "Zn", "Zn", "Zn", "Zn", "Zn", "Zn", "Zn", "Zn", "Zn", "Zn", "Zn", "Zn", "Zn", "Zn", "Zn", "Zn", "Zn", "Zn", "Zn", "Zn", "Zn", "Zn", "Zn", "Zn", "Zn", "Zn", "Zn", "Zn", "Zn", "Zn", "Zn", "Zn", "Zn", "Zn", "Zn", "Zn", "Zn", "Zn", "Zn", "Zn"], "cartesian_positions_angstrom": [[-4.704, -7.524, -14.958], [-0.666, -0.276, -14.966], [-8.686, -5.22, -14.962], [-7.295, -7.525, -14.95], [-3.309, -0.266, -14.957], [-3.298, -5.215, -14.958], [-4.672, -2.779, -14.933], [-7.312, -2.791, -14.92], [-6.001, -9.887, -14.928], [-1.986, -2.91, -14.875], [-3.357, -9.886, -14.755], [-8.638, -9.885, -14.748], [-6.017, -0.354, -14.732], [-6.002, -5.153, -14.798], [-10.023, -7.568, -14.681], [-1.998, -1.206, -12.909], [-7.968, -4.058, -12.776], [-4.037, -4.057, -12.774], [-8.232, -8.085, -12.65], [-3.742, -8.089, -12.65], [-8.577, -12.016, -12.677], [-11.468, -12.028, -12.664], [-8.046, -6.031, -11.407], [-4.005, -6.037, -11.412], [-4.018, -2.046, -11.402], [-8.048, -2.055, -11.394], [-3.972, -10.084, -11.351], [-8.084, -10.079, -11.345], [-6.024, -6.043, -10.005], [-6.025, -10.056, -10.0], [-10.041, -6.013, -9.973], [-6.027, -1.99, -9.906], [-2.017, -2.036, -9.888], [-10.044, -10.009, -9.894], [-6.025, -4.036, -8.549], [-6.024, -8.044, -8.561], [-2.012, 0.003, -8.53], [-2.014, -4.04, -8.504], [-10.039, -7.995, -8.505], [-10.04, -12.037, -8.498], [-4.028, -8.026, -7.114], [-8.02, -8.025, -7.115], [-4.028, -4.021, -7.1], [-8.023, -4.02, -7.102], [-4.011, -0.005, -7.092], [-0.011, -0.007, -7.091], [-8.022, -6.024, -5.68], [-8.029, -2.015, -5.677], [-4.021, -6.026, -5.679], [-4.015, -2.014, -5.678], [-8.026, -10.031, -5.683], [-4.017, -10.032, -5.682], [-6.021, -10.034, -4.257], [-6.021, -6.021, -4.257], [-10.034, -10.034, -4.257], [-2.007, -6.021, -4.257], [-2.007, -2.007, -4.257], [-6.021, -2.007, -4.257], [-6.021, -8.028, -2.838], [-6.021, -4.014, -2.838], [-10.034, -8.028, -2.838], [-2.007, -4.014, -2.838], [-2.007, 0.0, -2.838], [-6.021, 0.0, -2.838], [-4.014, -12.041, -1.419], [-4.014, -8.028, -1.419], [-8.028, -12.041, -1.419], [-8.028, -8.028, -1.419], [-8.028, -4.014, -1.419], [-4.014, -4.014, -1.419], [-4.014, -10.034, 0.0], [-4.014, -6.021, 0.0], [-8.028, -10.034, 0.0], [-8.028, -6.021, 0.0], [-8.028, -2.007, 0.0], [-4.014, -2.007, 0.0], [-6.021, -2.007, 1.419], [-10.034, -10.034, 1.419], [-2.007, -2.007, 1.419], [-6.021, -10.034, 1.419], [-6.021, -6.021, 1.419], [-2.007, -6.021, 1.419], [-10.034, -12.041, 2.838], [-10.034, -8.028, 2.838], [-6.021, -12.041, 2.838], [-6.021, -8.028, 2.838], [-6.021, -4.014, 2.838], [-2.007, -4.014, 2.838], [-4.014, -4.014, 4.257], [-8.028, -12.041, 4.257], [-8.028, -4.014, 4.257], [-4.014, -12.041, 4.257], [-4.014, -8.028, 4.257], [-8.028, -8.028, 4.257], [-4.009, -2.004, 5.684], [-8.029, -10.037, 5.679], [-8.024, -2.009, 5.68], [-4.006, -10.036, 5.668], [-3.999, -6.019, 5.682], [-8.025, -6.018, 5.682], [-6.01, -10.042, 7.08], [-6.01, -6.014, 7.093], [-10.037, -10.034, 7.102], [-2.0, -2.006, 7.107], [-10.024, -6.021, 7.118], [-6.017, -2.003, 7.105], [-5.989, -8.037, 8.485], [-1.979, 0.01, 8.52], [-10.034, -8.039, 8.534], [-6.062, 0.005, 8.528], [-1.979, -4.005, 8.542], [-5.996, -4.01, 8.526], [-8.031, -12.034, 9.866], [-7.981, -8.004, 9.886], [-4.024, -8.028, 9.963], [-3.991, -4.078, 9.945], [-7.989, -4.007, 9.963], [-0.013, 0.008, 10.016], [-8.045, -10.043, 11.367], [-4.017, -1.984, 11.348], [-4.037, -10.005, 11.426], [-7.964, -6.048, 11.329], [-3.983, -6.037, 11.409], [-8.017, -2.022, 11.413], [-9.949, -6.292, 12.626], [-10.056, -9.602, 12.707], [-6.006, -6.131, 12.69], [-6.036, -9.815, 12.762], [-1.992, -2.165, 12.743], [-6.026, -1.9, 12.765], [-7.82, -12.054, 13.02], [-8.998, -8.043, 14.647], [-6.258, -8.024, 14.707], [-3.592, -8.169, 14.874], [-3.608, -3.39, 14.77], [-8.953, -3.348, 14.847], [-7.64, -0.937, 14.845], [-2.224, -0.846, 14.93], [-7.679, -5.684, 14.709], [-4.869, -10.552, 14.964], [-4.894, -5.722, 14.927], [-6.3, -3.427, 14.856], [-7.616, -10.34, 14.963], [-5.026, -0.996, 15.014], [-2.285, -5.685, 15.01], [-10.285, -10.63, 15.031], [-3.603, -0.173, 17.153], [-6.288, -0.192, 17.179], [-4.94, -2.62, 17.107], [-0.935, -0.184, 17.161], [-7.633, -2.579, 17.084], [-6.302, -5.006, 17.116], [-2.28, -2.611, 17.092], [-8.944, -4.994, 17.129], [-7.631, -7.389, 16.991], [-3.618, -4.987, 17.162], [-10.276, -7.428, 17.076], [-8.95, -9.789, 17.159], [-4.969, -7.4, 17.099], [-3.607, -9.79, 17.163], [-6.276, -9.789, 17.176], [-7.61, -10.579, 19.358], [-10.293, -10.59, 19.358], [-4.946, -0.956, 19.362], [-4.946, -10.593, 19.361], [-7.622, -0.97, 19.346], [-6.292, -3.369, 19.306], [-2.268, -0.962, 19.345], [-8.966, -3.364, 19.312], [-7.61, -5.786, 19.298], [-3.603, -3.348, 19.314], [-2.266, -5.782, 19.291], [-8.951, -8.162, 19.316], [-4.957, -5.769, 19.331], [-3.622, -8.142, 19.328], [-6.275, -8.152, 19.343], [-3.61, -0.199, 21.581], [-6.283, -0.195, 21.583], [-4.956, -2.603, 21.497], [-0.94, -0.161, 21.576], [-7.641, -2.612, 21.503], [-6.278, -5.022, 21.534], [-2.255, -2.603, 21.494], [-8.973, -5.009, 21.477], [-7.614, -7.38, 21.507], [-3.622, -5.03, 21.539], [-10.317, -7.38, 21.509], [-8.973, -9.792, 21.533], [-4.952, -7.378, 21.639], [-3.631, -9.776, 21.54], [-6.257, -9.773, 21.565]]}}, {"contact_face": "(0001)", "contact_strains_percent": [5.3, -4.1], "area_angstrom2": 96.7, "formula": "Al48As54Zn78", "electron_barrier_eV": 1.03, "hole_barrier_eV": 0.96, "interface_energy_J_per_m2": 0.53, "rough_electron_barriers_at_the_semiconductors_upper_and_lower_faces_from_the_field_in_its_middle_eV": [1.14, 0.92], "k_mesh": [4, 4, 1], "largest_force_eV_per_angstrom": 0.037, "relaxation_settled": true, "thickest_mixed_layer_angstrom": 0.0, "contact_atoms": 78, "contact_atoms_over_3.6_angstrom_from_the_semiconductors": 57, "structure_from_the_learned_potential": {"lattice_angstrom": [[4.014, 8.028, 0.0], [-8.028, 8.028, 0.0], [4.401, -0.21, 36.865]], "species": ["Zn", "Zn", "Zn", "Zn", "Zn", "Zn", "Zn", "Zn", "Zn", "Zn", "Zn", "Zn", "Zn", "Zn", "Zn", "Zn", "Zn", "Zn", "Zn", "Zn", "Zn", "Zn", "Zn", "Zn", "As", "As", "As", "As", "As", "As", "Al", "Al", "Al", "Al", "Al", "Al", "As", "As", "As", "As", "As", "As", "Al", "Al", "Al", "Al", "Al", "Al", "As", "As", "As", "As", "As", "As", "Al", "Al", "Al", "Al", "Al", "Al", "As", "As", "As", "As", "As", "As", "Al", "Al", "Al", "Al", "Al", "Al", "As", "As", "As", "As", "As", "As", "Al", "Al", "Al", "Al", "Al", "Al", "As", "As", "As", "As", "As", "As", "Al", "Al", "Al", "Al", "Al", "Al", "As", "As", "As", "As", "As", "As", "Al", "Al", "Al", "Al", "Al", "Al", "As", "As", "As", "As", "As", "As", "Al", "Al", "Al", "Al", "Al", "Al", "As", "As", "As", "As", "As", "As", "Zn", "Zn", "Zn", "Zn", "Zn", "Zn", "Zn", "Zn", "Zn", "Zn", "Zn", "Zn", "Zn", "Zn", "Zn", "Zn", "Zn", "Zn", "Zn", "Zn", "Zn", "Zn", "Zn", "Zn", "Zn", "Zn", "Zn", "Zn", "Zn", "Zn", "Zn", "Zn", "Zn", "Zn", "Zn", "Zn", "Zn", "Zn", "Zn", "Zn", "Zn", "Zn", "Zn", "Zn", "Zn", "Zn", "Zn", "Zn", "Zn", "Zn", "Zn", "Zn", "Zn", "Zn"], "cartesian_positions_angstrom": [[-3.986, 7.501, -15.176], [3.373, 6.925, -15.063], [-4.41, 12.399, -15.206], [0.808, 7.936, -15.043], [-3.697, 4.969, -15.088], [1.403, 2.928, -14.956], [1.066, 5.392, -14.972], [-1.244, 3.936, -15.009], [-1.654, 8.978, -14.802], [-2.158, 13.967, -14.829], [0.598, 10.442, -14.846], [-6.486, 8.483, -14.836], [-0.961, 1.437, -14.711], [-1.939, 11.47, -14.713], [-4.229, 9.948, -14.37], [-1.523, 6.422, -14.699], [1.946, 6.811, -12.937], [0.13, 4.014, -12.807], [-2.834, 7.958, -12.74], [-0.191, 12.0, -12.761], [-3.739, 11.99, -12.733], [-5.313, 7.895, -12.678], [-7.809, 8.02, -12.669], [-0.332, 8.074, -12.649], [-4.019, 6.029, -11.478], [-4.004, 9.927, -11.441], [-0.005, 2.039, -11.41], [-4.069, 13.958, -11.364], [0.008, 10.068, -11.362], [0.038, 5.97, -11.344], [-6.038, 10.025, -9.982], [-1.993, 2.026, -9.974], [-6.013, 6.045, -9.951], [-2.035, 6.04, -9.944], [-1.993, 10.031, -9.961], [2.002, 5.979, -9.842], [-2.025, 12.047, -8.553], [-2.011, 4.023, -8.542], [-6.022, 8.037, -8.536], [2.014, 8.046, -8.534], [-2.008, 8.038, -8.531], [-6.011, 11.987, -8.495], [-0.01, 12.045, -7.115], [-0.009, 4.01, -7.096], [0.007, 8.029, -7.103], [-4.016, 8.023, -7.103], [4.012, 8.032, -7.101], [-4.004, 12.039, -7.084], [-0.004, 2.005, -5.679], [0.002, 6.02, -5.686], [-0.002, 10.039, -5.691], [-4.016, 6.018, -5.686], [-4.01, 10.027, -5.68], [-4.013, 14.052, -5.682], [-2.007, 14.048, -4.257], [-6.021, 10.034, -4.257], [2.007, 6.021, -4.257], [-2.007, 2.007, -4.257], [-2.007, 6.021, -4.257], [-2.007, 10.034, -4.257], [-6.021, 8.028, -2.838], [2.007, 4.014, -2.838], [2.007, 8.028, -2.838], [-2.007, 4.014, -2.838], [-2.007, 8.028, -2.838], [-2.007, 12.041, -2.838], [-4.014, 4.014, -1.419], [-4.014, 8.028, -1.419], [-4.014, 12.041, -1.419], [0.0, 0.0, -1.419], [0.0, 4.014, -1.419], [0.0, 8.028, -1.419], [-4.014, 6.021, 0.0], [-4.014, 10.034, 0.0], [-4.014, 14.048, 0.0], [0.0, 2.007, 0.0], [0.0, 6.021, 0.0], [0.0, 10.034, 0.0], [2.007, 10.034, 1.419], [-2.007, 6.021, 1.419], [-2.007, 10.034, 1.419], [-6.021, 6.021, 1.419], [-6.021, 10.034, 1.419], [2.007, 6.021, 1.419], [-2.007, 4.014, 2.838], [-2.007, 8.028, 2.838], [-2.007, 12.041, 2.838], [-6.021, 8.028, 2.838], [2.007, 4.014, 2.838], [2.007, 8.028, 2.838], [0.0, 0.0, 4.257], [0.0, 4.014, 4.257], [0.0, 8.028, 4.257], [-4.014, 4.014, 4.257], [-4.014, 8.028, 4.257], [-4.014, 12.041, 4.257], [-0.001, 2.003, 5.68], [0.0, 6.022, 5.677], [0.009, 10.033, 5.68], [-4.01, 6.023, 5.679], [-4.013, 10.034, 5.682], [-4.021, 14.049, 5.683], [-2.007, 14.055, 7.097], [-6.022, 10.038, 7.104], [-2.001, 10.033, 7.097], [-2.004, 6.02, 7.101], [1.999, 6.025, 7.11], [2.013, 10.023, 7.11], [-2.004, 12.044, 8.51], [1.993, 4.017, 8.53], [-6.021, 8.032, 8.532], [-2.004, 8.026, 8.528], [-1.992, 4.01, 8.518], [2.005, 8.022, 8.552], [-4.016, 12.066, 9.918], [-8.02, 8.037, 9.965], [-4.009, 8.033, 9.94], [0.012, 12.022, 9.912], [-0.006, 4.013, 9.968], [-0.011, 8.013, 9.968], [-4.014, 10.06, 11.334], [-3.969, 14.045, 11.379], [-3.982, 5.998, 11.327], [-0.034, 2.006, 11.409], [-0.031, 10.04, 11.371], [0.007, 6.013, 11.416], [-6.017, 10.136, 12.617], [-1.947, 13.888, 12.652], [-2.042, 10.21, 12.678], [2.054, 6.028, 12.663], [1.967, 10.005, 12.698], [-2.015, 5.916, 12.688], [-4.274, 10.519, 14.548], [0.7, 8.484, 14.684], [-2.112, 12.034, 14.723], [-1.376, 4.461, 14.867], [-4.798, 15.554, 14.77], [-4.592, 13.022, 14.754], [-3.898, 5.506, 14.512], [-4.035, 8.023, 14.807], [-6.532, 9.01, 14.92], [-1.019, 1.98, 15.062], [-6.853, 11.527, 14.76], [0.398, 11.01, 14.623], [-1.776, 9.502, 15.094], [-1.58, 7.01, 15.005], [0.878, 5.982, 14.891], [-6.335, 6.529, 15.061], [-2.382, 10.736, 17.293], [-4.334, 6.707, 17.168], [-2.572, 13.219, 17.288], [-4.615, 9.228, 17.262], [-6.82, 7.722, 17.311], [-5.068, 14.253, 17.28], [-4.858, 11.72, 17.118], [-7.135, 10.228, 17.205], [2.613, 8.714, 17.345], [0.733, 4.702, 17.213], [-1.636, 3.199, 17.327], [0.144, 9.725, 17.106], [0.433, 7.215, 17.156], [-1.838, 5.7, 17.359], [-0.064, 12.236, 17.003], [-2.154, 8.211, 17.324], [-0.6, 10.914, 19.399], [-2.597, 6.903, 19.655], [-4.851, 5.395, 19.462], [-2.883, 9.4, 19.688], [-5.149, 7.911, 19.618], [-3.409, 14.404, 19.619], [-3.137, 11.905, 19.56], [-5.387, 10.413, 19.569], [-7.657, 8.911, 19.535], [-5.638, 12.918, 19.531], [0.13, 3.368, 19.509], [1.82, 9.912, 19.828], [2.168, 7.42, 19.681], [-0.094, 5.895, 19.49], [-2.316, 4.374, 19.633], [-0.36, 8.426, 19.416]]}, "structure_relaxed_in_r2scan": {"lattice_angstrom": [[4.014, 8.028, 0.0], [-8.028, 8.028, 0.0], [4.386, -0.225, 36.816]], "species": ["Zn", "Zn", "Zn", "Zn", "Zn", "Zn", "Zn", "Zn", "Zn", "Zn", "Zn", "Zn", "Zn", "Zn", "Zn", "Zn", "Zn", "Zn", "Zn", "Zn", "Zn", "Zn", "Zn", "Zn", "As", "As", "As", "As", "As", "As", "Al", "Al", "Al", "Al", "Al", "Al", "As", "As", "As", "As", "As", "As", "Al", "Al", "Al", "Al", "Al", "Al", "As", "As", "As", "As", "As", "As", "Al", "Al", "Al", "Al", "Al", "Al", "As", "As", "As", "As", "As", "As", "Al", "Al", "Al", "Al", "Al", "Al", "As", "As", "As", "As", "As", "As", "Al", "Al", "Al", "Al", "Al", "Al", "As", "As", "As", "As", "As", "As", "Al", "Al", "Al", "Al", "Al", "Al", "As", "As", "As", "As", "As", "As", "Al", "Al", "Al", "Al", "Al", "Al", "As", "As", "As", "As", "As", "As", "Al", "Al", "Al", "Al", "Al", "Al", "As", "As", "As", "As", "As", "As", "Zn", "Zn", "Zn", "Zn", "Zn", "Zn", "Zn", "Zn", "Zn", "Zn", "Zn", "Zn", "Zn", "Zn", "Zn", "Zn", "Zn", "Zn", "Zn", "Zn", "Zn", "Zn", "Zn", "Zn", "Zn", "Zn", "Zn", "Zn", "Zn", "Zn", "Zn", "Zn", "Zn", "Zn", "Zn", "Zn", "Zn", "Zn", "Zn", "Zn", "Zn", "Zn", "Zn", "Zn", "Zn", "Zn", "Zn", "Zn", "Zn", "Zn", "Zn", "Zn", "Zn", "Zn"], "cartesian_positions_angstrom": [[-3.966, 7.491, -15.084], [3.396, 6.942, -15.057], [-4.454, 12.408, -15.103], [0.852, 7.951, -14.995], [-3.667, 4.969, -15.032], [1.392, 2.914, -14.914], [1.074, 5.388, -14.966], [-1.278, 3.936, -14.952], [-1.678, 8.986, -14.816], [-2.162, 13.953, -14.871], [0.603, 10.455, -14.769], [-6.455, 8.468, -14.839], [-0.942, 1.447, -14.742], [-1.967, 11.46, -14.706], [-4.215, 9.954, -14.302], [-1.474, 6.439, -14.753], [1.954, 6.802, -12.93], [0.182, 4.015, -12.804], [-2.791, 7.948, -12.702], [-0.222, 12.002, -12.751], [-3.65, 11.981, -12.688], [-5.292, 7.922, -12.66], [-7.784, 8.031, -12.665], [-0.316, 8.071, -12.662], [-4.028, 6.021, -11.472], [-4.013, 9.932, -11.414], [-0.017, 2.05, -11.409], [-4.069, 13.958, -11.365], [0.005, 10.065, -11.36], [0.037, 5.96, -11.346], [-6.052, 10.036, -9.986], [-2.001, 2.033, -9.976], [-6.014, 6.052, -9.954], [-2.04, 6.031, -9.955], [-1.989, 10.028, -9.966], [1.999, 5.979, -9.855], [-2.026, 12.05, -8.547], [-2.015, 4.026, -8.529], [-6.026, 8.044, -8.532], [2.014, 8.047, -8.532], [-2.006, 8.03, -8.53], [-6.019, 11.994, -8.487], [-0.014, 12.044, -7.114], [-0.013, 4.013, -7.094], [0.006, 8.028, -7.108], [-4.015, 8.025, -7.109], [4.01, 8.03, -7.103], [-4.006, 12.04, -7.089], [-0.004, 2.005, -5.677], [0.001, 6.024, -5.681], [-0.003, 10.037, -5.688], [-4.017, 6.02, -5.685], [-4.01, 10.028, -5.679], [-4.014, 14.051, -5.679], [-2.007, 14.048, -4.257], [-6.021, 10.034, -4.257], [2.007, 6.021, -4.257], [-2.007, 2.007, -4.257], [-2.007, 6.021, -4.257], [-2.007, 10.034, -4.257], [-6.021, 8.028, -2.838], [2.007, 4.014, -2.838], [2.007, 8.028, -2.838], [-2.007, 4.014, -2.838], [-2.007, 8.028, -2.838], [-2.007, 12.041, -2.838], [-4.014, 4.014, -1.419], [-4.014, 8.028, -1.419], [-4.014, 12.041, -1.419], [0.0, 0.0, -1.419], [0.0, 4.014, -1.419], [0.0, 8.028, -1.419], [-4.014, 6.021, 0.0], [-4.014, 10.034, 0.0], [-4.014, 14.048, 0.0], [0.0, 2.007, 0.0], [0.0, 6.021, 0.0], [0.0, 10.034, 0.0], [2.007, 10.034, 1.419], [-2.007, 6.021, 1.419], [-2.007, 10.034, 1.419], [-6.021, 6.021, 1.419], [-6.021, 10.034, 1.419], [2.007, 6.021, 1.419], [-2.007, 4.014, 2.838], [-2.007, 8.028, 2.838], [-2.007, 12.041, 2.838], [-6.021, 8.028, 2.838], [2.007, 4.014, 2.838], [2.007, 8.028, 2.838], [0.0, 0.0, 4.257], [0.0, 4.014, 4.257], [0.0, 8.028, 4.257], [-4.014, 4.014, 4.257], [-4.014, 8.028, 4.257], [-4.014, 12.041, 4.257], [0.007, 2.003, 5.677], [-0.001, 6.024, 5.676], [0.006, 10.033, 5.68], [-4.013, 6.023, 5.678], [-4.008, 10.033, 5.679], [-4.015, 14.049, 5.682], [-2.005, 14.05, 7.106], [-6.014, 10.031, 7.104], [-2.001, 10.033, 7.106], [-2.006, 6.026, 7.103], [2.001, 6.025, 7.106], [2.016, 10.027, 7.104], [-1.995, 12.042, 8.52], [1.998, 4.013, 8.513], [-6.011, 8.028, 8.535], [-2.002, 8.027, 8.537], [-1.986, 4.014, 8.507], [2.009, 8.026, 8.536], [-4.021, 12.059, 9.92], [-8.02, 8.036, 9.959], [-4.006, 8.031, 9.968], [0.031, 12.02, 9.928], [0.002, 4.011, 9.958], [0.002, 8.022, 9.97], [-4.036, 10.064, 11.348], [-3.965, 14.045, 11.365], [-3.954, 5.99, 11.357], [-0.057, 2.007, 11.386], [-0.02, 10.04, 11.386], [0.06, 6.015, 11.392], [-6.059, 10.188, 12.609], [-1.958, 13.815, 12.625], [-2.043, 10.317, 12.638], [2.09, 6.037, 12.683], [1.969, 10.042, 12.724], [-1.942, 5.915, 12.665], [-4.255, 10.523, 14.492], [0.714, 8.493, 14.666], [-2.088, 12.035, 14.709], [-1.371, 4.45, 14.838], [-4.8, 15.544, 14.79], [-4.575, 13.008, 14.798], [-3.891, 5.509, 14.394], [-4.024, 8.022, 14.829], [-6.525, 9.003, 14.887], [-0.967, 1.982, 15.034], [-6.801, 11.542, 14.781], [0.418, 11.036, 14.655], [-1.762, 9.491, 15.034], [-1.568, 7.013, 14.987], [0.872, 5.989, 14.86], [-6.289, 6.547, 15.023], [-2.379, 10.752, 17.26], [-4.372, 6.72, 17.186], [-2.627, 13.214, 17.211], [-4.609, 9.238, 17.262], [-6.834, 7.722, 17.348], [-5.113, 14.261, 17.275], [-4.885, 11.726, 17.185], [-7.109, 10.242, 17.215], [2.652, 8.721, 17.361], [0.691, 4.699, 17.203], [-1.631, 3.219, 17.298], [0.156, 9.736, 17.139], [0.404, 7.223, 17.173], [-1.879, 5.693, 17.315], [-0.102, 12.24, 17.102], [-2.133, 8.211, 17.337], [-0.62, 10.91, 19.43], [-2.596, 6.908, 19.613], [-4.868, 5.394, 19.432], [-2.886, 9.406, 19.616], [-5.161, 7.918, 19.602], [-3.413, 14.403, 19.59], [-3.112, 11.903, 19.548], [-5.392, 10.423, 19.53], [-7.665, 8.918, 19.564], [-5.664, 12.906, 19.499], [0.138, 3.368, 19.522], [1.83, 9.923, 19.662], [2.138, 7.414, 19.656], [-0.122, 5.892, 19.482], [-2.341, 4.369, 19.632], [-0.379, 8.429, 19.481]]}}, {"contact_face": "(10-10)", "contact_strains_percent": [6.1, -3.4], "area_angstrom2": 64.4, "formula": "Al32As36Zn52", "electron_barrier_eV": 0.85, "hole_barrier_eV": 1.14, "interface_energy_J_per_m2": 0.74, "k_mesh": [6, 2, 1], "largest_force_eV_per_angstrom": 0.07, "relaxation_settled": true, "thickest_mixed_layer_angstrom": 0.0, "contact_atoms": 52, "contact_atoms_over_3.6_angstrom_from_the_semiconductors": 39, "structure_from_the_learned_potential": {"lattice_angstrom": [[4.014, 4.014, 0.0], [-8.028, 8.028, 0.0], [4.295, -0.356, 36.709]], "species": ["Zn", "Zn", "Zn", "Zn", "Zn", "Zn", "Zn", "Zn", "Zn", "Zn", "Zn", "Zn", "Zn", "Zn", "Zn", "Zn", "As", "As", "As", "As", "Al", "Al", "Al", "Al", "As", "As", "As", "As", "Al", "Al", "Al", "Al", "As", "As", "As", "As", "Al", "Al", "Al", "Al", "As", "As", "As", "As", "Al", "Al", "Al", "Al", "As", "As", "As", "As", "Al", "Al", "Al", "Al", "As", "As", "As", "As", "Al", "Al", "Al", "Al", "As", "As", "As", "As", "Al", "Al", "Al", "Al", "As", "As", "As", "As", "Al", "Al", "Al", "Al", "As", "As", "As", "As", "Zn", "Zn", "Zn", "Zn", "Zn", "Zn", "Zn", "Zn", "Zn", "Zn", "Zn", "Zn", "Zn", "Zn", "Zn", "Zn", "Zn", "Zn", "Zn", "Zn", "Zn", "Zn", "Zn", "Zn", "Zn", "Zn", "Zn", "Zn", "Zn", "Zn", "Zn", "Zn", "Zn", "Zn", "Zn", "Zn"], "cartesian_positions_angstrom": [[-5.379, 6.08, -15.126], [-0.383, 5.067, -15.098], [-3.97, 10.664, -15.105], [-0.972, 7.536, -14.916], [-6.125, 8.524, -14.888], [-3.494, 8.008, -15.12], [0.088, 2.456, -14.936], [-2.853, 5.553, -14.843], [-2.421, 3.047, -14.782], [2.175, 4.506, -14.751], [-2.231, 8.964, -12.993], [2.081, 2.334, -13.236], [0.018, 4.043, -12.782], [-4.686, 7.961, -12.804], [-3.71, 4.048, -12.739], [4.066, 4.093, -12.863], [0.013, 6.04, -11.436], [-4.078, 6.065, -11.412], [0.005, 2.017, -11.386], [-3.98, 10.051, -11.399], [-1.992, 6.04, -10.005], [1.969, 6.024, -9.964], [-5.99, 6.006, -9.87], [1.993, 1.992, -9.923], [-2.013, 4.03, -8.566], [-2.022, 7.996, -8.516], [2.028, 4.019, -8.542], [-6.02, 8.028, -8.501], [-0.004, 4.019, -7.125], [-4.003, 4.008, -7.109], [-4.014, 8.021, -7.076], [4.007, 4.022, -7.084], [-0.002, 2.021, -5.687], [0.002, 6.015, -5.691], [-4.015, 6.008, -5.68], [-4.013, 10.037, -5.678], [-2.007, 10.034, -4.257], [2.007, 2.007, -4.257], [-2.007, 2.007, -4.257], [-2.007, 6.021, -4.257], [-6.021, 8.028, -2.838], [2.007, 4.014, -2.838], [-2.007, 4.014, -2.838], [-2.007, 8.028, -2.838], [0.0, 8.028, -1.419], [-4.014, 8.028, -1.419], [0.0, 0.0, -1.419], [0.0, 4.014, -1.419], [-4.014, 6.021, 0.0], [-4.014, 10.034, 0.0], [0.0, 2.007, 0.0], [0.0, 6.021, 0.0], [-2.007, 2.007, 1.419], [-2.007, 6.021, 1.419], [-2.007, 10.034, 1.419], [2.007, 2.007, 1.419], [-2.007, 4.014, 2.838], [-2.007, 8.028, 2.838], [-6.021, 8.028, 2.838], [2.007, 4.014, 2.838], [0.0, 0.0, 4.257], [0.0, 4.014, 4.257], [-4.014, 4.014, 4.257], [-4.014, 8.028, 4.257], [0.001, 2.005, 5.677], [-0.011, 6.023, 5.686], [-4.01, 6.021, 5.687], [-4.005, 10.031, 5.685], [-2.008, 2.014, 7.081], [-2.013, 6.037, 7.115], [-6.019, 10.006, 7.087], [-6.013, 6.028, 7.108], [2.028, 3.999, 8.48], [-2.016, 4.009, 8.524], [-2.038, 8.049, 8.556], [-6.01, 8.025, 8.56], [0.034, 4.008, 9.868], [-4.029, 4.094, 9.934], [-4.032, 11.944, 9.93], [-4.023, 8.052, 10.023], [0.011, 6.037, 11.315], [0.025, 1.954, 11.326], [-4.001, 6.039, 11.422], [-4.049, 10.057, 11.541], [-2.005, 2.094, 12.717], [-1.984, 5.863, 12.708], [-5.972, 6.14, 12.807], [-6.151, 9.398, 12.892], [0.239, 3.967, 12.877], [2.887, 3.688, 13.416], [-4.614, 7.318, 14.809], [-1.692, 4.107, 14.618], [-7.111, 7.822, 14.929], [-2.162, 6.721, 15.099], [-4.218, 4.744, 14.938], [0.399, 6.253, 14.96], [-1.028, 1.599, 15.096], [-2.69, 9.217, 15.066], [-5.166, 9.807, 15.243], [0.908, 3.558, 15.22], [-1.141, 5.678, 17.264], [1.406, 5.177, 17.232], [-3.761, 6.297, 17.196], [-5.623, 8.093, 17.193], [3.905, 4.666, 17.306], [-1.71, 8.3, 17.304], [-3.132, 3.737, 17.236], [-3.567, 10.137, 17.303], [1.885, 2.659, 17.449], [-0.668, 3.146, 17.234], [-2.132, 6.732, 19.453], [0.462, 6.059, 19.445], [-4.669, 7.221, 19.402], [-7.138, 7.682, 19.462], [2.303, 4.23, 19.524], [-2.664, 9.199, 19.568], [-0.148, 8.726, 19.457], [-5.186, 9.675, 19.644], [0.287, 2.278, 19.516], [-1.577, 4.096, 19.474]]}, "structure_relaxed_in_r2scan": {"lattice_angstrom": [[4.014, 4.014, 0.0], [-8.028, 8.028, 0.0], [4.254, -0.329, 36.52]], "species": ["Zn", "Zn", "Zn", "Zn", "Zn", "Zn", "Zn", "Zn", "Zn", "Zn", "Zn", "Zn", "Zn", "Zn", "Zn", "Zn", "As", "As", "As", "As", "Al", "Al", "Al", "Al", "As", "As", "As", "As", "Al", "Al", "Al", "Al", "As", "As", "As", "As", "Al", "Al", "Al", "Al", "As", "As", "As", "As", "Al", "Al", "Al", "Al", "As", "As", "As", "As", "Al", "Al", "Al", "Al", "As", "As", "As", "As", "Al", "Al", "Al", "Al", "As", "As", "As", "As", "Al", "Al", "Al", "Al", "As", "As", "As", "As", "Al", "Al", "Al", "Al", "As", "As", "As", "As", "Zn", "Zn", "Zn", "Zn", "Zn", "Zn", "Zn", "Zn", "Zn", "Zn", "Zn", "Zn", "Zn", "Zn", "Zn", "Zn", "Zn", "Zn", "Zn", "Zn", "Zn", "Zn", "Zn", "Zn", "Zn", "Zn", "Zn", "Zn", "Zn", "Zn", "Zn", "Zn", "Zn", "Zn", "Zn", "Zn"], "cartesian_positions_angstrom": [[-5.294, 6.036, -15.156], [-0.371, 5.054, -15.059], [-3.887, 10.573, -15.083], [-0.958, 7.507, -14.947], [-6.079, 8.456, -14.843], [-3.464, 7.97, -15.082], [0.096, 2.425, -14.91], [-2.821, 5.532, -14.859], [-2.4, 3.042, -14.814], [2.187, 4.465, -14.794], [-2.256, 9.089, -13.04], [2.128, 2.354, -13.279], [0.062, 4.04, -12.773], [-4.631, 8.0, -12.764], [-3.73, 4.063, -12.772], [4.137, 4.092, -12.886], [-0.014, 6.056, -11.444], [-4.109, 6.062, -11.403], [-0.005, 2.007, -11.383], [-4.023, 10.086, -11.358], [-2.01, 6.049, -10.005], [1.956, 6.034, -9.98], [-6.016, 6.017, -9.873], [1.958, 2.003, -9.909], [-2.022, 4.037, -8.567], [-2.03, 8.008, -8.51], [2.005, 4.033, -8.531], [-6.032, 8.034, -8.488], [-0.018, 4.025, -7.126], [-4.01, 4.014, -7.116], [-4.021, 8.024, -7.079], [3.993, 4.024, -7.088], [-0.005, 2.023, -5.682], [-0.001, 6.023, -5.685], [-4.016, 6.011, -5.675], [-4.016, 10.039, -5.673], [-2.007, 10.034, -4.257], [2.007, 2.007, -4.257], [-2.007, 2.007, -4.257], [-2.007, 6.021, -4.257], [-6.021, 8.028, -2.838], [2.007, 4.014, -2.838], [-2.007, 4.014, -2.838], [-2.007, 8.028, -2.838], [0.0, 8.028, -1.419], [-4.014, 8.028, -1.419], [0.0, 0.0, -1.419], [0.0, 4.014, -1.419], [-4.014, 6.021, 0.0], [-4.014, 10.034, 0.0], [0.0, 2.007, 0.0], [0.0, 6.021, 0.0], [-2.007, 2.007, 1.419], [-2.007, 6.021, 1.419], [-2.007, 10.034, 1.419], [2.007, 2.007, 1.419], [-2.007, 4.014, 2.838], [-2.007, 8.028, 2.838], [-6.021, 8.028, 2.838], [2.007, 4.014, 2.838], [0.0, 0.0, 4.257], [0.0, 4.014, 4.257], [-4.014, 4.014, 4.257], [-4.014, 8.028, 4.257], [-0.002, 2.006, 5.676], [-0.013, 6.022, 5.684], [-4.021, 6.022, 5.685], [-4.011, 10.031, 5.683], [-2.012, 2.013, 7.095], [-2.02, 6.032, 7.121], [-6.025, 10.004, 7.102], [-6.022, 6.025, 7.125], [2.019, 3.999, 8.486], [-2.033, 4.013, 8.533], [-2.039, 8.039, 8.556], [-6.021, 8.022, 8.57], [0.018, 4.003, 9.885], [-4.044, 4.088, 9.966], [-4.047, 11.939, 9.954], [-4.025, 8.042, 10.036], [-0.002, 6.01, 11.34], [-0.03, 1.961, 11.34], [-4.025, 6.038, 11.451], [-4.074, 10.05, 11.539], [-2.039, 2.138, 12.787], [-1.999, 5.821, 12.739], [-6.006, 6.195, 12.83], [-6.199, 9.469, 12.91], [0.199, 3.961, 12.942], [2.897, 3.717, 13.457], [-4.623, 7.28, 14.886], [-1.661, 4.115, 14.777], [-7.099, 7.853, 14.94], [-2.122, 6.739, 15.09], [-4.197, 4.713, 14.962], [0.414, 6.209, 15.008], [-1.018, 1.59, 15.135], [-2.664, 9.216, 15.079], [-5.14, 9.79, 15.234], [0.947, 3.518, 15.219], [-1.126, 5.664, 17.205], [1.425, 5.144, 17.207], [-3.718, 6.313, 17.144], [-5.616, 8.125, 17.193], [3.92, 4.675, 17.326], [-1.672, 8.308, 17.257], [-3.095, 3.717, 17.182], [-3.529, 10.175, 17.246], [1.909, 2.65, 17.394], [-0.64, 3.148, 17.193], [-2.124, 6.757, 19.335], [0.492, 6.079, 19.327], [-4.66, 7.207, 19.335], [-7.114, 7.688, 19.42], [2.32, 4.209, 19.42], [-2.629, 9.211, 19.472], [-0.139, 8.707, 19.348], [-5.171, 9.657, 19.515], [0.326, 2.304, 19.415], [-1.578, 4.105, 19.35]]}}], "notes_on_the_results": {"notes": ["in cells 1, 2, 3 and 4 the two interfaces together are rich in the semiconductor's anions, as the search could choose among a face's endings and add atoms; a real contact with fewer to draw on could have another barrier", "the search could add or remove atoms at the chemical potentials given, as if from a reservoir, and the interface energy includes what that gained; had the two crystals been their only source, with pure elements left over, the same cells would give 0.93 J/m², or less if those elements reacted in turn", "in cell 1 the thin contact has sheared, changed its structure or lost its order, as most atoms in its middle have left its crystal's sites, and the interface energy includes what that gained", "the learned potential has this contact's own cell up to 12% from r²SCAN's, so its choice of cells, and the strain energy that the interface energy rests on, are less sure"]}, "run_times": ["structure search with the learned potential PET-MAD, 5 runs (120 to 191 atoms): 704 to 1,165 s each on 16 vCPUs (AMD EPYC, Intel Xeon).", "r²SCAN relaxation in our DFT code, 4 runs (120 to 191 atoms): 97 to 356 s each on 16 vCPUs (AMD EPYC).", "r²SCAN single point in our DFT code (184 atoms): 909 s on 60 vCPUs (Intel Xeon).", "r²SCAN single point in our DFT code, 2 runs (180 to 191 atoms): 142 to 232 s each on 60 vCPUs (AMD EPYC).", "r²SCAN single point in our DFT code (120 atoms): 129 s on 16 vCPUs (AMD EPYC)."]}